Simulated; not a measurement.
{"formula": "Rb2CaUS4", "space_group": "P2/m", "property": "band gap", "method": {"name": "HSE06, without phonons or spin–orbit coupling", "program": "dft", "known_error": "We have no test on such magnets, and in our tests on four magnetic dioxides of actinides HSE06 missed the measured gap by 0.3 eV on average."}, "notes": ["The least direct gap is taken within one spin.", "HSE06 with spin–orbit coupling isn't set up here for magnets.", "Spin–orbit coupling, which is left out, splits a partly filled f shell, and may change this gap markedly.", "Coordinates of k are in the reciprocal axes of the conventional cell.", "The remaining notes are on the crystal's structure and ground state.", "A partly filled 5f shell has several states in r²SCAN, and a calculation can end in one that is up to 0.1 eV per atom above the lowest, with another gap and another ranking of the magnetic orders.", "The ground state's moments on uranium are the spins alone, without the orbital moments that spin–orbit coupling brings. The real moments on uranium, and their order, may be quite different, or they may vanish.", "r²SCAN puts the filled 5f levels of uranium too high and the empty ones too low, so the real gap may be much wider than r²SCAN's.", "r²SCAN+rVV10 can choose the wrong magnetic order, or give one to a crystal that really has none."], "caution": "Some of these results are doubtful; see the notes after them.", "structure": {"cell": {"a": 7.075, "b": 4.156, "c": 7.932, "beta": 107.4}, "sites": [["Rb", "1a", 0, 0, 0], ["Rb", "1e", 0.5, 0.5, 0], ["Ca", "1f", 0, 0.5, 0.5], ["U", "1g", 0.5, 0, 0.5], ["S", "2m", 0.2483, 0, 0.6934], ["S", "2n", 0.2786, 0.5, 0.3055]], "relaxed_in": "r²SCAN+rVV10", "starting_structure": "a calculated one from the Alexandria database"}, "values": {"band_gap_eV": 2.54, "gap_type": "indirect", "valence_top_at": "Γ", "conduction_bottom_at": "zone-boundary point k = (0, 0.5, 0.5)", "least_direct_gap_eV": 2.62, "least_direct_gap_at": "Γ", "band_gap_with_spin_orbit_eV": null}, "ground_state": {"method": "r²SCAN+rVV10", "program": "dft", "energy_above_hull_meV_per_atom": 0, "band_gap_eV": 0.54, "magnetic_order": "ferromagnetic", "kind_of_order_is_decided_in_this_method": false}, "notes_on_the_results": {"notes": ["Both edges belong to the majority spin.", "HSE06's state is the lower of two that were found with the d or f orbitals filled differently, by 1 meV per atom.", "The remaining notes are on the crystal's structure and ground state.", "The magnetic order is undecided, since the lowest states are too close to rank with confidence."]}, "run_times": {"this_property": ["HSE06 single point with band energies, 2 runs (8 atoms, 45 k-points, bands at 10 k-points, spin-polarised): 6.1 to 10 min each on 16 vCPUs (Intel Xeon).", "PBEsol+U single point, 3 runs (8 atoms, 12 k-points, spin-polarised): 13 to 52 s each on 4 vCPUs (Intel Xeon), summing to 1.7 min.", "PBEsol+U search for the lowest filling of the orbitals (8 atoms, 12 k-points, spin-polarised, light settings): 3.4 min on 4 vCPUs (Intel Xeon).", "Together these used 4.7 vCPU-hours."]}}